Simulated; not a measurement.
{"formula": "CaZrPt2", "space_group": "P4/mmm", "property": "optical response and colour of a metal", "method": {"name": "r²SCAN", "program": "dft", "known_error": "In our tests on 21 metals, its reflectance near 633 nm missed the measured one by 4 percentage points in the median, but by 19 to 28 in copper, TiN and AuAl₂, and in an earlier test by 38 in VN."}, "notes": ["The spectrum is that of independent particles, without local fields or spin–orbit coupling. The free electrons' damping isn't calculated, but taken as 0.1 eV. The transitions between bands are smeared by 0.1 eV, and their lifetimes, which would smooth peaks and dips, are left out.", "A reflectance is a flat surface's at normal incidence, and the colour is that of its mirror reflection in daylight. They and ε are means over polarisations. The film is free-standing and has that mean ε, and the sunlight is AM1.5G. The sphere is far smaller than the wavelength, and a value for a range is a mean over photon energy.", "The lowest plasmon is taken as the first energy at which ε₁ rises through zero with an ε₂ under 2, or under 5 if that zero is sharp. The strongest peak of energy loss can lie far higher. Over 8 eV ε₁ often grazes zero, so the plasmon can be many eV wide, and another zero could have counted. Its energy hasn't been tested against measurement."], "structure": {"cell": {"a": 3.373, "c": 7.149}, "sites": [["Ca", "1a", 0, 0, 0], ["Zr", "1b", 0, 0, 0.5], ["Pt", "2h", 0.5, 0.5, 0.2931]], "relaxed_in": "r²SCAN", "starting_structure": "a calculated one from the Alexandria database"}, "values": {"unscreened_plasma_energy_of_free_electrons_eV": 5.13, "least_unscreened_plasma_energy_over_polarisations_eV": 4.59, "polarisation_of_plasmon_and_onset": "across c", "lowest_plasmon_eV": 12.23, "interband_onset_eV": null, "reflectance_percent": {"450 nm": 46, "550 nm": 46, "633 nm": 56, "650 nm": 58}, "permittivity_at_633_nm": {"ε1": -3.7, "ε2": 12}, "interband_ε2": {"0.5 eV": 36, "0.75 eV": 38, "1 eV": 39, "1.25 eV": 21, "1.5 eV": 15, "2 eV": 11, "3 eV": 6.8, "5 eV": 13}, "plasmonic_quality_−ε1/ε2_at_633_nm": 0.31, "colour_CIELAB": {"L*": 75, "a*": 6, "b*": 4, "C*": 7}, "sunlight_absorbed_by_an_opaque_piece_percent": 42, "daylight_through_a_10_nm_film_percent": 38, "width_of_hyperbolic_range_eV": 0.0, "absorption_of_a_small_sphere_in_water_um2_per_um3": {"400 to 700 nm": 25, "700 to 1350 nm": 5.7}, "mean_interband_ε2_from_800_to_2500_nm": 30}, "ground_state": {"method": "r²SCAN", "program": "dft", "energy_above_hull_meV_per_atom": 31, "magnetic_order": "none"}, "notes_on_the_results": {"notes": ["The free electrons' plasma energy is 5.13 eV (5.4 across c and 4.6 along c). The plasmon is given for light polarised across c, where the crystal conducts best. That polarisation's ε₁ first rises through zero at 3.01 eV, but with an ε₂ of 5.5 that is too damped to count as a plasmon. The lowest zero that is sharp, or has little loss, is the plasmon at 12.23 eV.", "Up to 8 eV, the mean ε₂ of the transitions between bands has local peaks of 41 at 0.9 eV and 13 at 5.1 eV. For light polarised across c, the ε₂ of the transitions between bands is already over 1 at 0.3 eV, the lowest energy that is looked at, so no onset is given. A clear window, in which it stays under 1 just above the plasmon, is looked for only where the plasmon lies under 5 eV.", "At 633 nm, by axis, ε is −7.2 + 10i across c and 3.4 + 15i along c. Depending on the polarisation, it reflects 61% across c and 46% along c, a contrast of 16 points by the unrounded values.", "Between 0.5 and 5 eV, a small sphere of it in water absorbs with its most prominent peak at 2.90 eV, where its cross-section for each volume is 39 μm² per μm³ and ε is −1.1 + 5.9i for the polarisation that absorbs most. The sphere's plasmon needs ε₁ near −3.5 and a small ε₂.", "From 1.14 eV to 3.01 eV, ε₁ is negative for one polarisation and positive for another. But to count as hyperbolic it has to be larger in size than ε₂ in both, and no such range is 0.05 eV wide. Within that stretch it comes nearest at 1.60 eV, where ε is −13 + 15i across c and 6.3 + 15i along c."]}, "run_times": {"this_property": ["r²SCAN single point with independent-particle optics (4 atoms, 726 k-points, 363-point k-mesh for the optics, 75 bands, k·p interpolation between the k-points): 42 s on 4 vCPUs (AMD EPYC)."]}}